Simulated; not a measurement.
{"material": "amorphous SiO₂/largely crystalline HfO₂ with an oxide layer of 75% Po and 25% In", "family": "dipole layers between amorphous silica and largely crystalline hafnia", "design": {"dopant": "Po", "codopant": "In", "share": 25}, "added_cations_1e14_per_cm2": {"In": 1.81, "Po": 5.44}, "method": "Learned potentials made this structure. NEP89 quenched the two films, and PET-MAD relaxed them, and then, with every mass set to 25 u, melted the middle of the stack at 5000 K, held it at 3200 K for 4.5 ps, cooled it to 1400 K in 9 ps and then to 100 K, and relaxed it. r²SCAN at 500 eV (PAW, Γ point, dipole correction) then relaxed it for up to 12 steps, towards 0.12 eV/Å. Atoms tagged 0 stayed where the potentials put them, and those tagged 2 moved as one body. The undoped stacks' and crystalline oxides' values were calculated beforehand in the DFT code, with the same PAW files. A threshold shift is the vacuum step of a blank, which is the same stack with a layer of HfO₂, less this stack's.", "check_against_measurements": "This method missed its check: for six elements, differences between mean shifts were 0.32 V off, where 0.25 was allowed and predicting no change gives 0.44. That supports a large change's direction, and not its size. The other quantities are unchecked. No measured shift was compared for In. No measured shift was compared for Po.", "limits": "There is no silicon channel, gate metal or fixed charge, and the layer was put at the interface by hand. The potentials have no explicit long-range electrostatics. PET-MAD's energies favour large dipoles more than r²SCAN's do, so it probably exaggerates differences between layers. The slab's free faces can set its gap. The melt's height is fixed by an assumed volume for each oxide, which the added thickness mostly repeats.", "note": "This is one small glass. Its step scatters from glass to glass by 0.6 to 1.2 V, depending on the layer, so only the mean of many is a prediction. A state's shares are as the DFT code divides it among the atoms, and another division would give other shares.", "zero_of_the_shifts": "The blank only adds HfO₂ to HfO₂, which should shift nothing, yet its vacuum step lies 0.26 ± 0.05 V from that of the stack with no layer, for an unknown cause. So the zero of these shifts is unsure by about that much, and those from the blank were mostly more negative than the measured ones.", "threshold_shift_of_all_cells_V": {"mean": -0.716, "standard_error": 0.068, "cells": 125, "mean_from_the_stack_with_no_layer": -0.455}, "r2SCAN": {"vacuum_step_hafnia_less_silica_eV": -1.513, "slab_gap_eV": 3.515, "highest_filled_state_shares": {"O": 0.9, "Si": 0.02, "Hf": 0.01, "Po": 0.08, "In": 0.0}, "lowest_empty_state_shares": {"O": 0.48, "Si": 0.0, "Hf": 0.12, "Po": 0.4, "In": 0.0}, "threshold_shift_V": -0.046, "largest_force_left_eV_per_angstrom": 0.695, "dopants": {"In": {"effective_coordination_number": 5.41, "oxygen_bond_angstrom": 2.159, "share_of_its_oxygens_on_Si": 0.18, "share_of_its_oxygens_on_Hf": 0.64}, "Po": {"effective_coordination_number": 3.95, "oxygen_bond_angstrom": 2.107, "share_of_its_oxygens_on_Si": 0.38, "share_of_its_oxygens_on_Hf": 0.54}}, "Si_O_Si_bridges": 40, "oxygens_on_one_Si": 16, "O_O_bonds": 0}, "structure_from_the_learned_potentials": {"cell_angstrom": [10.5, 10.5, 30.0], "elements": "O O Si O O O O Si Si O O Si O O O Si O O Si Si Si O O Si O O O Si O O Si Si O O O O O Si Si O O O Si Si O O Si O O Si O O O O O O O O O Si O Si Si O O O O Si Si O O Si O Hf O Hf O Hf Hf O O Hf Hf O O O O Hf O O O O O O O Hf O Hf O Hf O Hf O O Hf O O Hf O O O Hf O Hf O O O O O Hf O O O Hf O O O O Hf Hf O Hf Hf Hf O O O Hf O O O O O Hf O Po O Po O O O O O In O O O O In O Po Po O O Po O Po", "tags": "01110100010100111001001000001100110001001010111011101010000110101111011111221112112122221122211211111212211122222222111112111212122112122221122211111111111111111111111", "positions_angstrom": [[2.293, 9.936, 7.438], [3.127, 5.464, 15.586], [4.216, 6.173, 11.847], [3.269, 4.984, 11.252], [10.026, 10.475, 7.643], [5.612, 9.004, 13.077], [7.614, 9.796, 6.334], [3.198, 8.731, 6.843], [0.568, 2.601, 8.911], [5.75, 2.946, 12.002], [9.346, 1.275, 5.546], [4.628, 1.94, 11.44], [1.461, 1.271, 8.919], [9.196, 4.045, 5.678], [7.885, 0.585, 10.242], [6.684, 6.109, 9.962], [9.673, 8.321, 11.544], [6.15, 9.936, 8.49], [1.002, 10.329, 8.337], [9.078, 1.464, 10.926], [3.392, 6.002, 7.72], [3.493, 7.612, 7.996], [8.547, 2.42, 12.146], [0.441, 7.893, 6.043], [5.853, 1.203, 6.528], [0.282, 7.858, 7.685], [1.754, 5.787, 7.786], [6.083, 5.442, 6.985], [7.984, 7.04, 10.171], [5.323, 0.544, 10.84], [0.398, 6.431, 8.495], [9.341, 2.633, 6.467], [4.961, 5.838, 13.282], [3.64, 2.589, 10.359], [2.081, 8.043, 5.771], [0.166, 2.857, 7.369], [4.703, 9.292, 6.362], [3.057, 4.038, 9.943], [6.062, 10.117, 6.873], [10.09, 9.16, 5.462], [2.726, 8.129, 14.636], [6.029, 2.026, 8.989], [2.009, 7.865, 13.201], [9.2, 10.286, 6.238], [0.852, 9.46, 9.744], [1.502, 3.779, 9.548], [1.207, 1.943, 16.761], [9.614, 5.577, 7.899], [9.719, 9.412, 17.187], [8.318, 8.937, 16.532], [9.755, 2.435, 9.831], [6.267, 6.156, 8.428], [3.242, 7.415, 12.176], [4.55, 5.86, 6.518], [0.929, 6.672, 13.358], [10.116, 6.56, 5.531], [7.469, 5.895, 6.212], [5.995, 3.833, 6.989], [8.076, 2.392, 7.446], [6.391, 0.577, 9.632], [5.378, 6.594, 10.805], [9.087, 5.544, 6.323], [0.777, 9.735, 17.431], [3.85, 4.76, 8.689], [10.126, 0.42, 11.559], [2.437, 2.144, 17.755], [6.817, 3.105, 14.676], [0.299, 9.46, 11.287], [6.465, 2.39, 7.471], [7.649, 10.069, 15.58], [0.186, 6.498, 10.067], [9.364, 6.822, 11.029], [6.285, 10.075, 20.895], [6.315, 3.23, 18.521], [4.626, 0.447, 22.529], [8.118, 1.708, 24.108], [4.738, 3.443, 17.149], [9.448, 3.2, 19.225], [1.062, 5.288, 20.211], [6.364, 2.86, 24.536], [1.012, 3.075, 19.765], [6.096, 7.098, 17.585], [9.865, 4.294, 23.005], [9.793, 4.526, 20.957], [4.626, 5.696, 22.523], [9.872, 0.418, 24.482], [1.115, 0.452, 22.524], [4.62, 6.956, 24.105], [7.746, 1.828, 19.214], [4.226, 6.942, 18.222], [9.874, 8.109, 24.534], [8.122, 8.424, 22.721], [4.623, 8.423, 22.716], [4.594, 9.99, 18.45], [8.081, 3.782, 17.283], [4.619, 1.709, 24.108], [1.267, 2.864, 15.444], [2.521, 6.515, 17.188], [5.051, 1.965, 19.364], [8.243, 6.05, 20.213], [9.666, 1.676, 20.68], [1.116, 1.709, 24.106], [1.489, 8.282, 17.83], [1.115, 3.176, 22.715], [1.118, 6.96, 24.101], [0.643, 6.016, 16.197], [7.859, 6.308, 18.226], [1.14, 8.473, 20.063], [6.375, 0.418, 24.479], [4.618, 3.17, 22.713], [2.868, 5.667, 24.467], [9.871, 9.546, 23.008], [8.114, 5.702, 22.524], [2.867, 4.29, 23.002], [8.116, 3.175, 22.717], [1.11, 5.7, 22.521], [2.402, 6.983, 20.343], [2.851, 4.477, 20.918], [6.409, 6.886, 20.256], [9.16, 5.641, 16.79], [7.603, 4.2, 19.857], [2.869, 8.107, 24.533], [2.692, 9.699, 20.86], [4.446, 0.277, 20.247], [9.134, 5.61, 12.068], [6.369, 5.667, 24.481], [5.961, 5.69, 16.08], [6.369, 8.108, 24.538], [5.745, 10.275, 16.878], [6.374, 9.542, 23.01], [8.126, 0.451, 22.526], [1.125, 1.115, 20.545], [3.275, 3.264, 19.185], [6.367, 4.293, 23.007], [10.216, 7.039, 20.198], [9.866, 2.86, 24.534], [2.869, 0.417, 24.475], [8.12, 6.956, 24.109], [2.868, 2.858, 24.533], [6.708, 1.609, 16.983], [10.192, 9.656, 20.98], [1.121, 8.426, 22.711], [9.865, 5.668, 24.477], [2.872, 9.542, 23.008], [4.014, 1.269, 12.796], [5.798, 0.408, 13.552], [1.412, 9.175, 12.431], [4.852, 4.173, 15.301], [7.224, 8.953, 17.812], [2.243, 5.058, 18.432], [7.071, 4.582, 10.391], [1.254, 0.315, 16.353], [9.368, 4.462, 15.064], [4.398, 6.235, 20.368], [10.223, 2.166, 17.513], [0.941, 10.365, 18.937], [3.003, 1.748, 20.603], [4.762, 0.349, 15.262], [4.722, 7.682, 14.347], [4.982, 4.498, 19.396], [8.234, 0.148, 20.225], [7.48, 4.166, 12.362], [5.421, 8.336, 16.147], [8.462, 7.421, 16.005], [0.899, 4.837, 14.516], [10.081, 5.049, 18.521], [8.301, 2.295, 15.839]]}, "structure_after_r2SCAN": {"cell_angstrom": [10.5, 10.5, 30.0], "elements": "O O Si O O O O Si Si O O Si O O O Si O O Si Si Si O O Si O O O Si O O Si Si O O O O O Si Si O O O Si Si O O Si O O Si O O O O O O O O O Si O Si Si O O O O Si Si O O Si O Hf O Hf O Hf Hf O O Hf Hf O O O O Hf O O O O O O O Hf O Hf O Hf O Hf O O Hf O O Hf O O O Hf O Hf O O O O O Hf O O O Hf O O O O Hf Hf O Hf Hf Hf O O O Hf O O O O O Hf O Po O Po O O O O O In O O O O In O Po Po O O Po O Po", "tags": "01110100010100111001001000001100110001001010111011101010000110101111011111221112112122221122211211111212211122222222111112111212122112122221122211111111111111111111111", "positions_angstrom": [[2.293, 9.936, 7.438], [2.786, 5.353, 15.356], [4.191, 6.147, 11.816], [3.212, 4.991, 11.213], [10.026, 10.475, 7.643], [5.401, 9.009, 13.177], [7.614, 9.796, 6.334], [3.198, 8.731, 6.843], [0.568, 2.601, 8.911], [5.691, 2.913, 11.909], [9.346, 1.275, 5.546], [4.565, 1.899, 11.377], [1.461, 1.271, 8.919], [9.196, 4.045, 5.678], [7.858, 0.591, 10.276], [6.716, 6.046, 9.953], [9.72, 8.337, 11.545], [6.15, 9.936, 8.49], [1.002, 10.329, 8.337], [9.064, 1.465, 10.94], [3.392, 6.002, 7.72], [3.493, 7.612, 7.996], [8.513, 2.427, 12.157], [0.441, 7.893, 6.043], [5.853, 1.203, 6.528], [0.282, 7.858, 7.685], [1.754, 5.787, 7.786], [6.083, 5.442, 6.985], [8.016, 6.954, 10.275], [5.27, 0.508, 10.819], [0.398, 6.431, 8.495], [9.341, 2.633, 6.467], [4.892, 5.712, 13.229], [3.594, 2.574, 10.302], [2.081, 8.043, 5.771], [0.166, 2.857, 7.369], [4.703, 9.292, 6.362], [3.033, 4.033, 9.916], [6.062, 10.117, 6.873], [10.09, 9.16, 5.462], [2.774, 8.031, 14.67], [6.029, 2.026, 8.989], [2.077, 7.916, 13.185], [9.2, 10.286, 6.238], [0.867, 9.47, 9.751], [1.474, 3.796, 9.54], [0.904, 2.083, 16.331], [9.614, 5.577, 7.899], [9.497, 9.746, 17.182], [8.107, 9.204, 16.556], [9.756, 2.424, 9.841], [6.267, 6.156, 8.428], [3.252, 7.414, 12.144], [4.55, 5.86, 6.518], [0.89, 6.838, 13.281], [10.116, 6.56, 5.531], [7.469, 5.895, 6.212], [5.995, 3.833, 6.989], [8.076, 2.392, 7.446], [6.374, 0.575, 9.639], [5.416, 6.522, 10.822], [9.087, 5.544, 6.323], [0.596, 9.9, 17.212], [3.85, 4.76, 8.689], [10.128, 0.435, 11.575], [2.224, 2.412, 17.178], [6.647, 3.202, 14.31], [0.339, 9.49, 11.301], [6.465, 2.39, 7.471], [7.384, 10.379, 15.674], [0.221, 6.49, 10.072], [9.438, 6.808, 11.083], [6.045, 10.158, 20.67], [6.038, 3.217, 18.342], [4.335, 0.478, 22.279], [7.827, 1.74, 23.858], [4.476, 4.012, 17.249], [9.194, 3.223, 18.892], [0.756, 5.381, 19.961], [6.073, 2.891, 24.287], [0.764, 3.113, 19.441], [5.719, 7.531, 17.859], [9.573, 4.325, 22.755], [9.518, 4.565, 20.698], [4.334, 5.728, 22.273], [9.58, 0.449, 24.232], [0.823, 0.483, 22.274], [4.329, 6.987, 23.855], [7.542, 1.736, 18.724], [3.875, 6.773, 17.981], [9.582, 8.14, 24.285], [7.83, 8.456, 22.472], [4.332, 8.454, 22.466], [4.582, 9.455, 18.5], [7.784, 3.908, 17.056], [4.328, 1.74, 23.858], [0.719, 2.94, 14.991], [2.179, 6.537, 16.833], [4.774, 1.55, 18.586], [8.012, 6.035, 19.915], [9.389, 1.74, 20.356], [0.824, 1.74, 23.856], [1.216, 8.388, 17.539], [0.824, 3.207, 22.465], [0.826, 6.991, 23.852], [0.293, 6.026, 15.931], [7.428, 6.434, 17.987], [0.888, 8.533, 19.779], [6.083, 0.45, 24.229], [4.326, 3.202, 22.463], [2.576, 5.698, 24.217], [9.58, 9.577, 22.758], [7.822, 5.733, 22.274], [2.575, 4.321, 22.752], [7.824, 3.206, 22.467], [0.818, 5.731, 22.272], [2.092, 7.033, 20.112], [2.505, 4.52, 20.656], [6.05, 6.915, 20.008], [8.787, 5.83, 16.557], [7.367, 4.179, 19.59], [2.577, 8.138, 24.283], [2.43, 9.724, 20.639], [4.179, 0.194, 20.01], [9.284, 5.604, 12.169], [6.077, 5.698, 24.231], [5.575, 6.016, 15.776], [6.077, 8.14, 24.288], [5.475, 10.564, 16.956], [6.082, 9.573, 22.76], [7.835, 0.482, 22.276], [0.861, 1.204, 20.331], [2.916, 3.331, 18.808], [6.075, 4.325, 22.757], [9.916, 7.129, 19.949], [9.574, 2.892, 24.285], [2.577, 0.448, 24.225], [7.828, 6.988, 23.859], [2.576, 2.889, 24.283], [6.219, 1.998, 16.545], [9.962, 9.74, 20.677], [0.829, 8.457, 22.461], [9.573, 5.699, 24.227], [2.58, 9.573, 22.758], [3.862, 1.288, 12.724], [5.482, 0.407, 13.667], [1.487, 9.244, 12.43], [4.574, 4.344, 15.221], [7.146, 9.265, 17.942], [1.872, 5.127, 18.176], [7.114, 4.513, 10.29], [1.018, 0.427, 16.059], [8.872, 4.705, 14.804], [4.063, 6.074, 20.112], [9.989, 2.292, 17.198], [0.907, 10.517, 18.694], [2.802, 1.768, 20.174], [4.374, 0.385, 15.339], [4.837, 7.551, 14.513], [4.733, 4.056, 19.655], [7.987, 0.153, 19.941], [7.35, 4.096, 12.325], [5.434, 8.598, 16.209], [8.352, 7.742, 15.934], [0.355, 4.979, 14.09], [9.657, 5.191, 18.328], [8.013, 2.444, 15.605]]}, "run_times": ["melt and quench of 2 cells with the learned potential PET-MAD, 64 runs (167 atoms): 2,156 to 4,934 s each on 4 vCPUs (AMD EPYC, Intel Xeon).", "r²SCAN relaxation, 125 runs (167 atoms): 555 to 2,486 s each on 16 vCPUs (AMD EPYC, Intel Xeon).", "HSE06 single point, 4 runs (167 atoms): 668 to 1,699 s each on 16 vCPUs (AMD EPYC, Intel Xeon)."]}